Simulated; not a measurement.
{"formula": "RbBH4", "space_group": "F-43m", "property": "relaxed structure and ground state", "method": {"name": "revPBE+D3", "program": "dft", "in_general": "The crystal is relaxed with density functional theory in a plane-wave PAW code, using revPBE+D3, with spin. That is revPBE, a GGA functional, with the D3(BJ) correction for dispersion forces. DFT starts from a learned potential's guess (PET-MAD or PET-OMat) where that lies near the starting structure, and from the starting structure too where the guess goes far. A few collinear magnetic orders are tried wherever a moment survives, and the relaxation keeps the starting symmetry unless such an order lowers it. All this is at 0 K, for perfectly ordered crystals, without zero-point energy, spin–orbit coupling or a Hubbard U.", "caveats": ["At room temperature it is cubic, with its BH₄ ions oriented at random. This is an ordered cubic model, in which they all have the same orientation."]}, "values": {"volume_Å3_per_atom": 14.0, "density_g_per_cm3": 1.98, "formation_energy_eV_per_atom": -0.403, "band_gap_eV": 6.33, "least_direct_gap_eV": 6.43, "magnetic_order": "none"}, "structure": {"cell": {"a": 6.952}, "sites": [["Rb", "4a", 0, 0, 0], ["B", "4b", 0.5, 0.5, 0.5], ["H", "16e", 0.3979, 0.3979, 0.3979]], "relaxed_in": "revPBE+D3", "starting_structure": "a calculated one from the Materials Project", "before_relaxation": {"space_group": "F-43m", "cell": {"a": 6.906}, "sites": [["Rb", "4a", 0, 0, 0], ["B", "4b", 0.5, 0.5, 0.5], ["H", "16e", 0.3976, 0.3976, 0.3976]]}}, "notes_on_the_results": {"notes": ["Relaxed RbBH₄: space group F-43m, 6 atoms in the primitive cell, 14.00 Å³ per atom, 1.98 g/cm³", "Neighbours: Rb has 12 H at 2.94 Å. B has 4 H at 1.23 Å. H has 1 B at 1.23 Å and 3 Rb at 2.94 Å.", "Formation energy: −0.403 eV per atom, from bcc Rb (space group Im-3m), α-rhombohedral B (space group R-3m) and H₂ molecules.", "Magnetism: no moments survive from a start with parallel spins.", "Band gap (revPBE+D3): 6.33 eV, indirect, from Γ to X. The least direct gap is 6.43 eV, at X."]}, "run_times": {"this_calculation": ["The learned potential PET-MAD, first guess at the structure, which DFT may not use (6 atoms): 17 s on 4 vCPUs (Intel Xeon).", "revPBE+D3 single point, 2 runs (6 atoms): 4 s (5×5×5 k-mesh, spin-polarised) and 4 s (432 k-points) on 4 vCPUs (Intel Xeon).", "revPBE+D3 relaxation (6 atoms, 5×5×5 k-mesh, 5 steps): 4 s on 4 vCPUs (Intel Xeon).", "revPBE+D3 single point with band energies, 3 runs (6 atoms, 5×5×5 k-mesh): from 3 s (bands at 12 k-points) to 4 s (bands at 6 k-points) on 4 vCPUs (Intel Xeon), summing to 11 s.", "s-dftd3, D3 dispersion energies at several volumes (6 atoms): 1 s on 4 vCPUs (AMD EPYC).", "Together these used 2.7 vCPU-minutes."]}}